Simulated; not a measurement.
{"formula": "AsTe", "space_group": "Fm-3m", "property": "core-level binding energy in X-ray photoemission", "of": {"line": "Te 3d5/2"}, "method": {"name": "HSE06 without the valence electrons' spin–orbit coupling, with a core electron lifted to the Fermi level on one atom in a supercell of 32 atoms, and the valence electrons relaxed (ΔSCF)", "program": "dft", "known_error": "In our tests without moments, this calculation in HSE06 put 15 measured lines of elements past Ti too low by 0.4 to 2.8 eV, so only differences between one element's crystals should be set against measurements."}, "notes": ["The energies are the calculation's own, with no measured line to set their scale. In the supercell, the DFT code's search for a lower state of the electrons was off. Satellites, vibrations and surfaces are left out.", "The remaining notes are on the crystal's structure and ground state.", "A real form can lie above another if it is made at high pressure or temperature. DFT can also misrank two forms, as r²SCAN puts rutile above anatase, and hcp Co above bcc."], "caution": "The crystal's structure or ground state is in some doubt; see the notes after the results.", "structure": {"cell": {"a": 5.875}, "sites": [["As", "4a", 0, 0, 0], ["Te", "4b", 0.5, 0.5, 0.5]], "relaxed_in": "r²SCAN+rVV10", "starting_structure": "a calculated one from the Materials Project"}, "values": {"binding_energy_from_the_fermi_level_eV": 570.1, "counted_from": "the Fermi level"}, "ground_state": {"method": "r²SCAN+rVV10", "program": "dft", "energy_above_hull_meV_per_atom": 125, "magnetic_order": "none"}, "notes_on_the_results": {"notes": ["The same calculation in plain r²SCAN gives 572.76 eV. Part of that difference is the core's own, and alike in all of the element's crystals.", "The remaining notes are on the crystal's structure and ground state.", "Another structure of this formula, one built by analogy with a form of SbTe, in space group P-3m1, whose strongest bonds, judged by their lengths, form layers, lies 88 meV per atom below the crystal."]}, "run_times": {"this_property": ["HSE06 single point (2 atoms, 432 k-points): 9 s on 16 vCPUs (AMD EPYC).", "HSE06 ΔSCF core-level binding energy from a ground state and a spin-polarised core-hole run (32 atoms, 3×3×3 k-mesh): 12 min on 16 vCPUs (AMD EPYC).", "r²SCAN+rVV10 single point (2 atoms, 432 k-points): 4 s on 4 vCPUs (AMD EPYC).", "r²SCAN single point (2 atoms, 432 k-points): 1 s on 4 vCPUs (AMD EPYC).", "r²SCAN ΔSCF core-level binding energy from a ground state and a spin-polarised core-hole run (32 atoms, 3×3×3 k-mesh): 29 s on 16 vCPUs (AMD EPYC).", "Together these used 3.4 vCPU-hours."]}}